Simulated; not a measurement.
{"material": "MgAu", "structure_type": "space group Pm-3m", "space_group": "Pm-3m (221)", "method": "Plane-wave PAW DFT, on a perfect, fully ordered crystal. r²SCAN, PBEsol and RPBE each relaxed it at 0 K within its space group, and searched its primitive cell for a lower electronic or magnetic state. Each keeps its own lattice. The main method is r²SCAN, whose lattice and moments any further method takes, with no such search. Spin–orbit coupling is left out unless it's named. Each film or square line is a flawless single crystal at 295 K, with the bulk's bands, and with walls that are assumed to scatter every electron diffusely. Grain boundaries, liners, surface states and confinement are left out, so the narrowest widths only show that model's limit. It's solved in the relaxation-time approximation, in which each state takes the transport time of the nearest patch of the Fermi surface in the bulk's full Boltzmann solution for scattering by phonons. A mean is over 192 evenly spread orientations, as for long grains in series.", "lab_check": "This model passed its lab check on elemental metals' films. With diffuse faces the main method differed from 16 measured rises in resistivity of thin single-crystal films, of 6 elemental metals and nearly all from one laboratory, by 39% on average (12 too low), where our limit for passing is 50%, and gave about half of the one magnet's. It differed from 12 less certain values by a factor of 1.5 on average. An earlier study of this model missed a stricter limit on more films. Lines are unchecked. No compound has a firm check.", "conventional_cell_by_method": {"r²SCAN": {"a_A": 3.2705}, "PBEsol": {"a_A": 3.2582}, "RPBE": {"a_A": 3.3419}}, "primitive_cell_in_r²SCAN": {"vectors_A": [[3.2705, 0.0, 0.0], [0.0, 3.2705, 0.0], [0.0, 0.0, 3.2705]], "fractional_sites": [["Mg", 0.0, 0.0, 0.0], ["Au", 0.5, 0.5, 0.5]]}, "largest_difference_from_a_fuller_solution_on_the_Cartesian_axes_at_5_to_20_nm_percent": {"r²SCAN": 0.9, "PBEsol": 1.0, "RPBE": 0.6, "r²SCAN with spin–orbit coupling": 1.1}, "widths_nm": [2, 3, 4, 5, 7, 10, 15, 20, 30, 50], "mean_resistivity_uohm_cm": {"r²SCAN": {"bulk": 5.73, "film": [24.5, 18.9, 15.9, 14.0, 11.8, 10.1, 8.61, 7.87, 7.12, 6.53], "line": [49.6, 35.1, 27.8, 23.4, 18.3, 14.5, 11.5, 9.99, 8.49, 7.32]}, "PBEsol": {"bulk": 5.58, "film": [24.1, 18.6, 15.6, 13.8, 11.6, 9.86, 8.44, 7.71, 6.96, 6.37], "line": [48.9, 34.6, 27.4, 23.1, 18.1, 14.3, 11.3, 9.81, 8.32, 7.16]}, "RPBE": {"bulk": 6.1, "film": [25.4, 19.6, 16.6, 14.6, 12.3, 10.5, 9.03, 8.27, 7.5, 6.9], "line": [51.2, 36.3, 28.8, 24.2, 19.0, 15.1, 12.0, 10.4, 8.89, 7.7]}, "r²SCAN with spin–orbit coupling": {"bulk": 7.04, "film": [26.7, 20.8, 17.6, 15.7, 13.3, 11.5, 9.98, 9.21, 8.45, 7.85], "line": [52.0, 37.2, 29.7, 25.1, 19.9, 16.0, 12.9, 11.3, 9.83, 8.65]}}, "least_and_most_of_the_orientations_tried_in_r²SCAN_uohm_cm": {"film": {"5 nm": [11.1, 16.4], "10 nm": [8.81, 11.0], "20 nm": [7.4, 8.22]}, "line": {"5 nm": [19.2, 26.0], "10 nm": [12.6, 15.5], "20 nm": [9.22, 10.4]}}, "by_top_face_in_r²SCAN_uohm_cm": {"(001), with the current along [100]": {"film": {"5 nm": 13.5, "10 nm": 9.78, "20 nm": 7.76}, "line": {"5 nm": 19.5, "10 nm": 12.9, "20 nm": 9.4}}, "(001), with the current at right angles to [100]": {"film": {"5 nm": 13.5, "10 nm": 9.78, "20 nm": 7.76}, "line": {"5 nm": 19.5, "10 nm": 12.9, "20 nm": 9.4}}, "(110), with the current along [001]": {"film": {"5 nm": 11.1, "10 nm": 8.81, "20 nm": 7.4}, "line": {"5 nm": 19.2, "10 nm": 12.6, "20 nm": 9.22}}, "(110), with the current at right angles to [001]": {"film": {"5 nm": 15.3, "10 nm": 10.7, "20 nm": 8.14}, "line": {"5 nm": 25.9, "10 nm": 15.5, "20 nm": 10.3}}, "(111), with the current along [10-1]": {"film": {"5 nm": 15.9, "10 nm": 10.8, "20 nm": 8.17}, "line": {"5 nm": 26.0, "10 nm": 15.5, "20 nm": 10.4}}, "(111), with the current at right angles to [10-1]": {"film": {"5 nm": 15.9, "10 nm": 10.8, "20 nm": 8.17}, "line": {"5 nm": 22.7, "10 nm": 14.3, "20 nm": 9.93}}}, "mean_resistivity_of_a_10_nm_line": {"range_across_methods_as_percent_of_their_mean": 11.0, "over_copper's_in_the_same_functional": {"r²SCAN": 1.79, "PBEsol": 1.78, "RPBE": 1.74, "r²SCAN with spin–orbit coupling": 1.97}}, "mean_resistivity_of_a_5_nm_line": {"range_across_methods_as_percent_of_their_mean": 8.6, "over_copper's_in_the_same_functional": {"r²SCAN": 1.61, "PBEsol": 1.61, "RPBE": 1.57, "r²SCAN with spin–orbit coupling": 1.73}}, "run_times": ["r²SCAN relaxation of the crystal, with a search for lower electronic states, in the DFT code (2 atoms): 19 s on 32 vCPUs (AMD EPYC 9755).", "PBEsol relaxation of the crystal, with a search for lower electronic states, in the DFT code (2 atoms): 25 s on 32 vCPUs (Intel Xeon).", "RPBE relaxation of the crystal, with a search for lower electronic states, in the DFT code (2 atoms): 10 s on 32 vCPUs (AMD EPYC).", "r²SCAN phonons and phonon-limited resistivity, in the DFT code (2 atoms): 180 s on 32 vCPUs (Intel Xeon).", "PBEsol phonons and phonon-limited resistivity, in the DFT code (2 atoms): 186 s on 32 vCPUs (Intel Xeon).", "RPBE phonons and phonon-limited resistivity, in the DFT code (2 atoms): 60 s on 32 vCPUs (Intel Xeon).", "r²SCAN with spin–orbit coupling phonons and phonon-limited resistivity, in the DFT code (2 atoms): 314 s on 32 vCPUs (AMD EPYC)."]}